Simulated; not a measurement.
{"formula": "FeSi", "space_group": "P2_13", "property": "the phonon spectrum, its stability, and the vibrational entropy and zero-point energy", "method": {"name": "harmonic phonons, starting from the crystal as relaxed in r²SCAN", "program": "dft", "settings": {"functional": "r2SCAN"}, "run_in": "r²SCAN", "by_quantity": ["standard entropy: r²SCAN, harmonic, at 298 K", "heat capacity: r²SCAN, harmonic, at constant volume, at 298 K", "highest phonon at Γ without LO–TO splitting: r²SCAN, harmonic"], "in_general": "Force constants come from frozen waves, after relaxing the crystal again if the functional is another, and the LO–TO splitting from Born charges. Anharmonicity is left out, so a structure that heat keeps stable can have imaginary modes. Soft modes depend strongly on the cell, and therefore on the functional. Nine in ten simple crystals' entropies lie within 6% of measured ones (76 tests; CRC Handbook; Robie and Hemingway, 1995). The DFT code gives the forces and Born charges. Our own scripts find the force constants and frequencies at the calculated wavevectors. phonopy interpolates between them, and the scripts sum over its modes."}, "structure": {"cell": {"a": 4.445}, "sites": [["Fe", "4a", 0.1109, 0.1109, 0.1109], ["Si", "4a", 0.4052, 0.4052, 0.4052]], "relaxed_in": "r²SCAN", "starting_structure": "a calculated one from the Materials Project"}, "values": {"has_no_imaginary_phonon_by_r²SCAN": true, "lowest_optical_phonon_at_Γ_(negative_if_imaginary)_by_r²SCAN_in_cm⁻¹": 201, "highest_phonon_at_Γ_without_the_LO_shift_by_r²SCAN_in_cm⁻¹": 461, "lowest_phonon_among_the_waves_that_double_the_cell_(negative_if_imaginary)_by_r²SCAN_in_cm⁻¹": 128, "most_imaginary_phonon_(negative_or_0_if_there_is_none)_by_r²SCAN_in_cm⁻¹": 0, "top_of_the_phonon_spectrum_by_r²SCAN_in_cm⁻¹": 463, "mean_phonon_frequency_by_r²SCAN_in_cm⁻¹": 287, "ratio_of_the_lowest_phonon_gap's_upper_edge_to_its_lower_(1_if_there_is_no_gap)_by_r²SCAN": 1.08, "zero-point_energy_by_r²SCAN_in_meV_per_atom": 53.4, "vibrational_entropy_at_298_K_by_r²SCAN_in_J/(K·mol_of_atoms)": 20.5, "harmonic_heat_capacity_at_298_K_by_r²SCAN_in_J/(K·mol_of_atoms)": 21.1}, "notes_on_the_results": {"notes": ["Harmonic phonons with r²SCAN, by frozen waves at 8 distinct wavevectors, interpolated by phonopy from a superlattice that is at least 8 Å across. With its moments it has less symmetry than is printed, which can split modes. The electrons are smeared by 0.15 eV, which weakens any anomaly that comes from the Fermi surface.", "Stability: no mode is imaginary at the wavevectors that were calculated, and the interpolation finds none between them, though it can miss a weak instability to a uniform strain.", "At Γ the optical modes are at 201, 208, 225, 228, 233, 237, 254, 269, 287, 324, 329, 330, 337, 343, 348, 355, 356, 403, 451, 460 and 461 cm⁻¹. The whole spectrum's top is 463 cm⁻¹.", "On the zone's boundary, where a wave doubles the cell, the lowest mode at each point is 128 cm⁻¹ at R, 131 cm⁻¹ at X and 150 cm⁻¹ at M. The softest has 72% of its kinetic energy on Fe and 28% on Si. Fe moves furthest.", "Branches, with each element's share of their kinetic energy: 20 from 0 to 374 cm⁻¹ (56% Fe, 44% Si); 4 from 403 to 463 cm⁻¹ (79% Si, 21% Fe). The gap between them is 29 cm⁻¹ wide, and the frequency of its upper edge is 1.08 times that of its lower edge.", "The mean frequency is 287 cm⁻¹. By element it is 252 for Fe and 322 for Si. At 298 K the root-mean-square displacement along one axis is 0.058 Å for Fe and 0.066 Å for Si. On a superlattice under 10 Å across they may be off by 5% or more, since it has few of the long waves on which they rest.", "The zero-point energy is 53.4 meV per atom, and the vibrational free energy, with it, is 27 meV per atom at 298 K, −64 at 600 K and −243 at 1000 K. At 298 K the entropy is 20.5 and the heat capacity at constant volume 21.1 J/(K·mol of atoms), which is 85% of 3R. These leave out anharmonicity, thermal expansion, the electrons' part and the spins' part.", "Dispersion: every mode's frequency in cm⁻¹ along three lines from Γ, in the reciprocal axes of the conventional cell, up to the wave that doubles the primitive cell. A point with * is interpolated. On a superlattice under 10 Å across, a low mode with * can be off by half or more, as one was in HfVGe. The moments make some equivalent directions unlike. Each line is only one of those, and its indices don't say how it lies beside the spins' layers.", "Along (ζ, 0, 0), ζ = 0: 0 (×3), 201, 208, 225, 228, 233, 237, 254, 269, 287, 324, 329, 330, 337, 343, 348, 355, 356, 403, 451, 460, 461; ζ = 1/8*: 41, 44, 68, 198, 209, 219, 226, 232, 238, 258, 263, 286, 320, 324, 330, 334, 344, 346, 357, 360, 406, 450, 459, 462; ζ = 1/4*: 81, 86, 131, 188, 206, 208, 223, 228, 239, 254, 264, 282, 311, 315, 321, 336, 339, 347, 361, 366, 414, 447, 459, 462; ζ = 3/8*: 118, 125, 168, 186, 193, 202, 218, 226, 233, 259, 261, 280, 301, 304, 311, 324, 343, 348, 366, 370, 424, 441, 460, 462; ζ = 1/2: 148 (×2), 160 (×2), 206 (×2), 223 (×2), 241 (×2), 272 (×2), 296 (×2), 313 (×2), 347 (×2), 369 (×2), 433 (×2), 462 (×2).", "Along (ζ, ζ, 0), ζ = 0: as above; ζ = 1/8*: 53, 60, 99, 197, 211, 214, 225, 229, 238, 257, 261, 279, 313, 321, 331, 334, 340, 348, 356, 363, 410, 450, 458, 461; ζ = 1/4*: 101, 112, 176, 186, 200, 210, 217, 228, 232, 248, 255, 267, 297, 305, 320, 327, 331, 345, 363, 371, 423, 446, 455, 459; ζ = 3/8*: 139, 146, 168, 179, 202, 206, 216, 228, 235, 243, 252, 275, 281, 288, 306, 315, 329, 337, 366, 371, 435, 442, 450, 453; ζ = 1/2: 150 (×2), 171 (×2), 205 (×2), 216 (×2), 237 (×2), 265 (×2), 282 (×2), 309 (×2), 331 (×2), 366 (×2), 442 (×2), 448 (×2).", "Along (ζ, ζ, ζ), ζ = 0: as above; ζ = 1/8*: 66, 70, 121, 201, 206, 217, 225, 230, 237, 253, 262, 279, 311, 319, 327, 332, 339, 350, 355, 366, 412, 448, 458, 460; ζ = 1/4*: 117, 128, 188, 195, 207, 212, 219, 228, 235, 241, 257, 264, 299, 306, 310, 319, 326, 351, 360, 370, 425, 442, 452, 456; ζ = 3/8*: 132, 143, 184, 193, 202, 206, 211, 217, 245, 252, 259, 275, 287, 293, 303, 308, 324, 344, 357, 363, 431, 436, 443, 446; ζ = 1/2: 128 (×2), 184 (×2), 204 (×2), 211 (×2), 261 (×2), 270 (×2), 285 (×2), 294 (×2), 342 (×2), 355 (×2), 432 (×2), 440 (×2)."]}, "run_times": {"this_calculation": ["r²SCAN single point, 109 runs (spin-polarised): from 85 s (16 atoms, 512 k-points) to 13 min (32 atoms, 256 k-points) on 16 vCPUs, summing to 12 h.", "phonopy, phonon spectrum and thermal properties from given force constants (8 atoms): 1 s on 4 vCPUs (AMD EPYC).", "phonopy, phonon dispersion from given force constants (8 atoms): 1 s on 4 vCPUs (AMD EPYC).", "Together these used 196 vCPU-hours."]}}